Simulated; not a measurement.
{"formula": "Ba2Ni3Fe8Sb2O22", "space_group": "C2/m", "property": "electric field gradients and quadrupole couplings", "method": {"name": "r²SCAN+U (U = 2.4 eV on Ni and 2.5 eV on Fe)", "program": "our DFT code", "known_error": "In our tests on 74 crystals, none a known magnet or with a U, 83 quadrupole couplings lay typically 10% from the measured ones, but small ones can be far off, and in four salts with nearly degenerate d orbitals Fe's Mössbauer splittings were mostly 1.6 to 3 times too large."}, "notes": ["The gradients are for atoms at rest. Vzz is the tensor's principal value of largest size. A coupling is the size of eQVzz/h, for the isotope's tabulated quadrupole moment Q (Stone, IAEA, INDC(NDS)-0833, 2021). A site's number counts its element's sites in the structure's order.", "Spin–orbit coupling is left out, which can move the gradients at and beside Sb. In our tests it moved some heavy elements' by next to nothing, and Bi's in Bi₂Se₃ by over half.", "The gradients are those of the magnetic state, whose order, uneven filling of the orbitals or slight distortion can give a site a gradient or an asymmetry that the structure's symmetry forbids. Where it makes a site's atoms differ, the largest is given. An NQR line leaves out the hyperfine field of that order, which would split it.", "The remaining notes are on the crystal's structure and ground state.", "In our tests on oxides, the gap in r²SCAN with a U missed measured ones by 0.5 eV on average, and was about as often too wide as too narrow.", "r²SCAN+U can choose the wrong magnetic order, or give one to a crystal that really has none.", "With a U, an order of the d orbitals can distort a crystal far more than it really does."], "caution": "Some of these results are doubtful; see the notes after them.", "values": {"sites": {"Ba": {"Vzz_1e21_V_per_m2": 0.87, "asymmetry": 0.11, "isotope": "137Ba", "quadrupole_coupling_size_MHz": 4.97, "highest_NQR_line_MHz": 2.49}, "Ni1": {"Vzz_1e21_V_per_m2": 0.86, "asymmetry": 0.23, "isotope": "61Ni", "quadrupole_coupling_size_MHz": 3.38, "highest_NQR_line_MHz": 1.7}, "Ni2": {"Vzz_1e21_V_per_m2": 8.77, "asymmetry": 0.32, "isotope": "61Ni", "quadrupole_coupling_size_MHz": 34.4, "highest_NQR_line_MHz": 17.5}, "Fe1": {"Vzz_1e21_V_per_m2": 1.67, "asymmetry": 0.57}, "Fe2": {"Vzz_1e21_V_per_m2": 2.63, "asymmetry": 0.14}, "Fe3": {"Vzz_1e21_V_per_m2": 1.76, "asymmetry": 0.2}, "Sb": {"Vzz_1e21_V_per_m2": 3.2, "asymmetry": 0.46, "Vzz_axis": "along c", "isotope": "121Sb", "quadrupole_coupling_size_MHz": 42.1, "highest_NQR_line_MHz": 12.1}, "O1": {"Vzz_1e21_V_per_m2": 2.55, "asymmetry": 0.03, "isotope": "17O", "quadrupole_coupling_size_MHz": 1.58, "highest_NQR_line_MHz": 0.474}, "O2": {"Vzz_1e21_V_per_m2": 3.26, "asymmetry": 0.29, "isotope": "17O", "quadrupole_coupling_size_MHz": 2.01, "highest_NQR_line_MHz": 0.595}, "O3": {"Vzz_1e21_V_per_m2": 7.77, "asymmetry": 0.15, "isotope": "17O", "quadrupole_coupling_size_MHz": 4.81, "highest_NQR_line_MHz": 1.44}, "O4": {"Vzz_1e21_V_per_m2": 3.58, "asymmetry": 0.05, "isotope": "17O", "quadrupole_coupling_size_MHz": 2.21, "highest_NQR_line_MHz": 0.664}, "O5": {"Vzz_1e21_V_per_m2": 8.28, "asymmetry": 0.55, "isotope": "17O", "quadrupole_coupling_size_MHz": 5.13, "highest_NQR_line_MHz": 1.46}, "O6": {"Vzz_1e21_V_per_m2": 3.13, "asymmetry": 0.33, "isotope": "17O", "quadrupole_coupling_size_MHz": 1.94, "highest_NQR_line_MHz": 0.569}, "O7": {"Vzz_1e21_V_per_m2": 8.67, "asymmetry": 0.47, "isotope": "17O", "quadrupole_coupling_size_MHz": 5.37, "highest_NQR_line_MHz": 1.55}, "O8": {"Vzz_1e21_V_per_m2": 8.1, "asymmetry": 0.61, "isotope": "17O", "quadrupole_coupling_size_MHz": 5.02, "highest_NQR_line_MHz": 1.41}}}, "structure": {"cell": {"a": 10.327, "b": 5.901, "c": 14.25, "beta": 90.11}, "sites": [["Ba", "4i", 0.3307, 0, 0.4256], ["Ni", "2a", 0, 0, 0], ["Ni", "4i", 0.0022, 0, 0.6226], ["Fe", "4i", 0.1669, 0, 0.1717], ["Fe", "4i", 0.333, 0, 0.9549], ["Fe", "8j", 0.084, 0.2508, 0.8285], ["Sb", "4i", 0.3336, 0, 0.6762], ["O", "4i", 0.0003, 0, 0.2394], ["O", "4i", 0.1587, 0, 0.9139], ["O", "4i", 0.1816, 0, 0.5938], ["O", "4i", 0.3329, 0, 0.0906], ["O", "4i", 0.4987, 0, 0.2462], ["O", "8j", 0.0789, 0.239, 0.0868], ["O", "8j", 0.0959, 0.2673, 0.4072], ["O", "8j", 0.2498, 0.2498, 0.7558]], "relaxed_in": "r²SCAN+U (U = 2.4 eV on Ni and 2.5 eV on Fe)", "starting_structure": "a calculated one from the Materials Project"}, "ground_state": {"method": "r²SCAN+U", "program": "our DFT code", "energy_above_hull_meV_per_atom": 42, "magnetic_order": "ferrimagnetic", "kind_of_order_is_decided_in_this_method": false}, "notes_on_the_results": {"notes": ["By Löwdin's projections, Sb's p orbital along the axis of Vzz holds 0.59 electrons, and the two across it 0.60 each on average. These counts move charge from anions to cations, so they compare only between sites with like neighbours, and to about 0.03 electron. In our tests an imbalance of under 0.2 electron followed the gradient poorly.", "The gradient at Ni1 and Ni2 is less sure than the known error says. In our repeats of gradients over 0.3 × 10²¹ V/m² that passed our other checks, our DFT code's and VASP's sizes differed by over a quarter at 17 of 48 sites of Ni and 12 of 44 of Ir, against 4% of all others.", "The remaining notes are on the crystal's structure and ground state.", "The crystal's relaxation began in space group P-3m1 with 37 atoms in the primitive cell, and didn't keep that symmetry.", "The magnetic order is undecided, since the lowest states are too close to rank with confidence.", "The gap depends on the order: in r²SCAN+U and on the same k-points, another state, with opposed spins and no net moment, has a gap that is 0.06 eV wider.", "The electrons with a U may settle in several states, and this is the lowest that a search found in this cell."]}, "run_times": {"this_property": ["Our DFT code, r²SCAN+U single point with electric field gradients (37 atoms, 120 k-points, spin-polarised): 90 s on 16 vCPUs (AMD EPYC).", "Our DFT code, r²SCAN+U single point (37 atoms, 120 k-points, spin-polarised): 3.0 min on 16 vCPUs (Intel Xeon).", "Together these used 72 vCPU-minutes."]}}